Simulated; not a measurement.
{"formula": "C15H12Ag2N4O6S", "space_group": "P-1", "property": "spin–orbit splittings at the band edges", "method": {"name": "r²SCAN with spin–orbit coupling", "program": "dft", "known_error": "In our tests on 11 semiconductors with no atom heavier than tellurium, r²SCAN's split-off energies were typically 5% under the measured ones (in Carrier and Wei, arXiv:cond-mat/0403409), while its gaps are usually too narrow, and its spin splittings have had only one test against measurement (Sakano et al., arXiv:1205.3005)."}, "notes": ["The bands, and so the gap, were made self-consistent with spin–orbit coupling, with no atom moved.", "The crystal has an inversion, which with time reversal keeps every level twofold, so no band's spins are split.", "Coordinates of k are in the reciprocal axes of the conventional cell.", "The remaining notes are on the crystal's structure and ground state.", "r²SCAN+rVV10 puts Cu's and Ag's filled d levels too high, so such a compound's gap is typically 0.6 to 1.1 eV too narrow, and can close."], "structure": {"cell": {"a": 8.306, "b": 10.251, "c": 10.744, "alpha": 105.5, "beta": 102.71, "gamma": 97.89}, "sites": [["Ag", "2i", 0.0843, 0.4188, 0.0813], ["Ag", "2i", 0.223, 0.9606, 0.0517], ["C", "2i", 0.1412, 0.1532, 0.6967], ["C", "2i", 0.1444, 0.2188, 0.8302], ["C", "2i", 0.1639, 0.6205, 0.3844], ["C", "2i", 0.2088, 0.2305, 0.6274], ["C", "2i", 0.2209, 0.7339, 0.2367], ["C", "2i", 0.2249, 0.7413, 0.4917], ["C", "2i", 0.2898, 0.8583, 0.3379], ["C", "2i", 0.2916, 0.8612, 0.4682], ["C", "2i", 0.2808, 0.4304, 0.8293], ["C", "2i", 0.2841, 0.3716, 0.6935], ["C", "2i", 0.3659, 0.4526, 0.6288], ["C", "2i", 0.3656, 0.5706, 0.8977], ["C", "2i", 0.3794, 0.6379, 0.0416], ["C", "2i", 0.4482, 0.6444, 0.8315], ["C", "2i", 0.448, 0.5868, 0.6974], ["O", "2i", 0.1079, 0.3128, 0.2821], ["O", "2i", 0.1256, 0.1638, 0.1022], ["O", "2i", 0.1477, 0.1087, 0.2865], ["O", "2i", 0.2407, 0.87, 0.8035], ["O", "2i", 0.3977, 0.0685, 0.9302], ["O", "2i", 0.483, 0.9401, 0.7713], ["N", "2i", 0.1266, 0.1954, 0.2265], ["N", "2i", 0.1624, 0.6159, 0.2583], ["N", "2i", 0.2072, 0.3517, 0.8947], ["N", "2i", 0.3734, 0.9592, 0.834], ["H", "2i", 0.0841, 0.044, 0.6526], ["H", "2i", 0.0914, 0.1582, 0.8859], ["H", "2i", 0.1142, 0.5236, 0.3981], ["H", "2i", 0.2065, 0.1865, 0.5229], ["H", "2i", 0.2206, 0.7416, 0.5918], ["H", "2i", 0.3384, 0.9494, 0.3142], ["H", "2i", 0.3441, 0.956, 0.5507], ["H", "2i", 0.3619, 0.4054, 0.5246], ["H", "2i", 0.3752, 0.5636, 0.0975], ["H", "2i", 0.492, 0.72, 0.0875], ["H", "2i", 0.5122, 0.6504, 0.6498], ["H", "2i", 0.5167, 0.7492, 0.8854], ["S", "2i", 0.2024, 0.7246, 0.0658]], "relaxed_in": "r²SCAN+rVV10", "starting_structure": "a measured one from the Crystallography Open Database"}, "values": {"r²SCAN_gap_without_the_coupling_eV": 2.34, "r²SCAN_gap_with_the_coupling_eV": 2.33, "valence_top_at": "zone-boundary point k = (0.5, −0.5, 0)", "conduction_bottom_at": "zone-boundary point k = (0, 0.5, 0)", "valence_spin_splitting_meV": 0, "valence_spin_splitting_coefficient_α_eV_Å": 0, "conduction_spin_splitting_meV": 0, "conduction_spin_splitting_coefficient_α_eV_Å": 0}, "ground_state": {"method": "r²SCAN+rVV10", "program": "dft", "energy_above_hull_meV_per_atom": 445, "magnetic_order": "none"}, "notes_on_the_results": {"notes": ["Without the coupling, neither edge is a threefold level that lies clear of the other bands, so no split-off energy is given.", "The remaining notes are on the crystal's structure and ground state.", "Its volume ends 6% smaller than in the measured structure from which it began. The calculation leaves out thermal and zero-point expansion."]}, "run_times": {"this_property": ["r²SCAN single point, 2 runs (80 atoms): 11 s (12 k-points) and 24 s (45 k-points) on 16 vCPUs (AMD EPYC).", "r²SCAN single point with band energies, 2 runs (80 atoms, 12 k-points): 26 s (bands at 38 k-points) and 39 s (bands at 70 k-points) on 16 vCPUs (AMD EPYC).", "r²SCAN+SOC single point with band energies (80 atoms, 12 k-points, with a search for the band edges over many further k-points): 49 s on 16 vCPUs (AMD EPYC).", "Together these used 40 vCPU-minutes."]}}